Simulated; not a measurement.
{"material": "amorphous SiO₂/largely crystalline HfO₂ with an oxide layer of 75% Zr and 25% Sr", "family": "dipole layers between amorphous silica and largely crystalline hafnia", "design": {"dopant": "Sr", "codopant": "Zr", "share": 75}, "added_cations_1e14_per_cm2": {"Sr": 1.81, "Zr": 5.44}, "method": "Learned potentials made this structure. NEP89 quenched the two films, and PET-MAD relaxed them, and then, with every mass set to 25 u, melted the middle of the stack at 5000 K, held it at 3200 K for 4.5 ps, cooled it to 1400 K in 9 ps and then to 100 K, and relaxed it. r²SCAN at 500 eV (PAW, Γ point, dipole correction) then relaxed it for up to 12 steps, towards 0.12 eV/Å. Atoms tagged 0 stayed where the potentials put them, and those tagged 2 moved as one body. The undoped stacks' and crystalline oxides' values were calculated beforehand in the DFT code, with the same PAW files. A threshold shift is the vacuum step of a blank, which is the same stack with a layer of HfO₂, less this stack's.", "check_against_measurements": "This method missed its check: for six elements, differences between mean shifts were 0.32 V off, where 0.25 was allowed and predicting no change gives 0.44. That supports a large change's direction, and not its size. The other quantities are unchecked. Measured with Sr alone, in other stacks: the most negative of five caps of unknown dose (Kirsch et al., Applied Physics Letters, 2008), whose shifts were 0.25 to 0.6 V in size (Sivasubramani et al., VLSI Symposium 2007). No measured shift was compared for Zr.", "limits": "There is no silicon channel, gate metal or fixed charge, and the layer was put at the interface by hand. The potentials have no explicit long-range electrostatics. PET-MAD's energies favour large dipoles more than r²SCAN's do, so it probably exaggerates differences between layers. The slab's free faces can set its gap. The melt's height is fixed by an assumed volume for each oxide, which the added thickness mostly repeats.", "note": "This is one small glass. Its step scatters from glass to glass by 0.6 to 1.2 V, depending on the layer, so only the mean of many is a prediction. A state's shares are as the DFT code divides it among the atoms, and another division would give other shares.", "zero_of_the_shifts": "The blank only adds HfO₂ to HfO₂, which should shift nothing, yet its vacuum step lies 0.26 ± 0.05 V from that of the stack with no layer, for an unknown cause. So the zero of these shifts is unsure by about that much, and those from the blank were mostly more negative than the measured ones.", "threshold_shift_of_all_cells_V": {"mean": -0.429, "standard_error": 0.064, "cells": 127, "mean_from_the_stack_with_no_layer": -0.161}, "r2SCAN": {"vacuum_step_hafnia_less_silica_eV": -1.19, "slab_gap_eV": 3.729, "highest_filled_state_shares": {"O": 0.95, "Si": 0.01, "Hf": 0.02, "Zr": 0.01, "Sr": 0.0}, "lowest_empty_state_shares": {"O": 0.35, "Si": 0.0, "Hf": 0.15, "Zr": 0.5, "Sr": 0.0}, "threshold_shift_V": -0.706, "largest_force_left_eV_per_angstrom": 0.078, "dopants": {"Sr": {"effective_coordination_number": 5.98, "oxygen_bond_angstrom": 2.542, "share_of_its_oxygens_on_Si": 0.58, "share_of_its_oxygens_on_Hf": 0.58}, "Zr": {"effective_coordination_number": 5.84, "oxygen_bond_angstrom": 2.128, "share_of_its_oxygens_on_Si": 0.33, "share_of_its_oxygens_on_Hf": 0.7}}, "Si_O_Si_bridges": 42, "oxygens_on_one_Si": 12, "O_O_bonds": 0}, "structure_from_the_learned_potentials": {"cell_angstrom": [10.5, 10.5, 29.0], "elements": "O O O O Si Si O Si Si Si Si O O Si O O O O Si O O O Si O O O Si Si O Si Si Si Si O O O O Si O O O Si O Si O O O O Si O O O O O O Si Si O Si O O O O O Si O O O O Si O O Hf O O O O O O O O O O O O O O Hf O Hf O Hf O O Hf O O O O O Hf Hf O Hf O O O O O Hf O Hf Hf Hf O Hf O Hf O Hf O O O O O O Hf Hf Hf O Hf O O O Hf Hf Hf O O O O Hf Hf O Zr O O O O O O Zr O Zr Zr O Zr O O Sr O O Zr O Sr O", "tags": "1110011010111111010010010010010001010111011110111000001101001110101001011121111211222112221122121211212122222221122212121212111222121121211211121111111111111111111111", "positions_angstrom": [[0.657, 5.243, 12.887], [3.284, 5.361, 16.743], [2.89, 0.353, 18.021], [1.158, 9.436, 7.217], [10.282, 9.322, 8.023], [7.845, 7.16, 11.796], [3.525, 1.236, 12.535], [3.871, 9.848, 6.531], [1.7, 4.046, 12.501], [7.702, 5.45, 6.483], [3.46, 0.405, 9.264], [4.818, 6.226, 11.508], [1.2, 6.365, 10.595], [9.173, 3.761, 16.42], [6.229, 3.474, 12.096], [9.105, 3.259, 12.42], [6.388, 6.367, 6.283], [7.969, 10.337, 13.87], [8.786, 3.986, 8.876], [4.925, 8.612, 6.361], [10.218, 4.622, 9.234], [4.45, 1.598, 8.853], [5.206, 7.167, 7.044], [8.198, 0.877, 11.381], [5.641, 7.363, 8.609], [8.546, 9.056, 5.443], [4.401, 5.641, 13.039], [4.771, 2.083, 7.339], [7.656, 3.997, 5.748], [1.183, 4.935, 9.817], [1.164, 9.407, 5.605], [3.706, 4.853, 7.939], [9.131, 0.048, 5.846], [4.852, 5.001, 9.16], [3.899, 6.18, 7.004], [8.048, 3.314, 10.119], [9.299, 10.493, 7.476], [8.871, 2.336, 11.128], [5.886, 0.35, 12.271], [7.454, 6.419, 13.192], [9.624, 7.906, 7.563], [7.485, 10.342, 12.346], [3.224, 4.514, 12.806], [4.339, 10.367, 12.037], [1.94, 0.094, 14.34], [0.422, 7.996, 5.197], [1.99, 0.995, 9.513], [7.103, 6.463, 10.515], [5.563, 6.268, 9.952], [3.931, 3.467, 7.108], [6.352, 2.299, 7.207], [4.395, 0.877, 6.296], [0.125, 0.099, 5.14], [2.744, 9.601, 5.346], [0.392, 0.564, 18.126], [0.656, 0.56, 10.314], [9.46, 7.758, 5.927], [3.964, 9.141, 12.932], [7.792, 2.586, 6.554], [8.871, 6.288, 5.707], [9.442, 6.996, 11.645], [4.043, 2.719, 15.119], [7.426, 8.765, 11.881], [8.246, 1.367, 5.564], [1.902, 1.074, 13.072], [8.867, 2.793, 7.765], [10.192, 1.848, 10.305], [2.251, 5.004, 8.638], [7.91, 5.144, 8.088], [0.477, 6.656, 12.032], [3.472, 9.816, 8.119], [0.048, 9.704, 9.6], [4.917, 4.258, 16.31], [2.761, 7.604, 18.272], [1.266, 9.401, 23.858], [5.32, 2.342, 19.976], [0.198, 7.802, 17.875], [5.458, 9.478, 20.042], [2.072, 4.272, 18.718], [6.508, 5.903, 23.86], [2.861, 9.393, 20.152], [8.003, 0.79, 18.212], [1.58, 7.651, 22.041], [9.323, 9.406, 23.808], [9.32, 5.91, 23.815], [0.138, 9.35, 19.987], [8.119, 2.476, 20.195], [5.36, 0.654, 23.429], [4.11, 4.161, 21.848], [7.952, 5.907, 22.338], [3.955, 9.153, 15.774], [4.185, 7.815, 19.754], [4.11, 0.654, 21.843], [6.836, 4.156, 22.045], [4.05, 7.282, 16.566], [6.835, 0.655, 22.044], [3.614, 5.91, 20.171], [4.066, 5.913, 23.806], [8.244, 5.876, 20.277], [7.131, 2.472, 14.204], [5.364, 4.155, 23.432], [4.264, 0.585, 19.714], [6.834, 7.655, 22.047], [3.974, 4.013, 19.566], [1.583, 0.654, 22.04], [9.362, 0.655, 21.854], [9.322, 2.405, 23.809], [6.509, 9.405, 23.86], [1.581, 4.157, 22.035], [2.698, 9.403, 22.324], [4.067, 9.406, 23.798], [9.47, 0.693, 19.661], [1.431, 9.313, 18.513], [0.118, 0.653, 23.435], [9.362, 4.157, 21.855], [5.36, 7.654, 23.433], [2.798, 2.19, 20.133], [0.118, 4.154, 23.436], [8.409, 3.887, 17.933], [0.116, 7.652, 23.439], [8.02, 7.724, 18.316], [1.264, 5.9, 23.859], [8.162, 9.502, 20.143], [1.265, 2.407, 23.852], [7.236, 9.494, 16.354], [6.268, 2.488, 16.594], [6.748, 2.512, 18.578], [2.701, 5.905, 22.327], [7.95, 9.405, 22.337], [4.068, 2.406, 23.797], [9.397, 4.269, 19.76], [6.509, 2.405, 23.856], [5.299, 7.948, 18.079], [8.389, 4.643, 15.292], [7.952, 2.405, 22.335], [9.436, 7.581, 19.655], [2.699, 2.406, 22.322], [5.558, 4.33, 18.342], [0.083, 2.556, 19.635], [9.363, 7.652, 21.854], [0.12, 5.826, 19.353], [7.614, 4.24, 13.334], [6.88, 9.386, 18.433], [4.11, 7.653, 21.845], [1.357, 5.935, 17.577], [5.54, 0.639, 14.863], [1.103, 0.315, 11.867], [1.93, 7.371, 15.829], [5.71, 6.204, 16.123], [9.203, 2.197, 16.033], [4.041, 10.09, 10.512], [5.254, 2.426, 13.468], [5.388, 4.678, 14.037], [7.569, 0.968, 15.637], [1.709, 2.248, 18.408], [3.652, 2.703, 17.569], [2.429, 8.5, 14.253], [5.493, 0.577, 18.028], [1.446, 2.62, 13.255], [5.926, 8.682, 14.318], [1.6, 3.798, 10.9], [1.147, 7.834, 12.872], [4.286, 1.013, 16.38], [3.949, 6.864, 14.025], [8.065, 6.906, 16.159], [0.096, 4.546, 16.729]]}, "structure_after_r2SCAN": {"cell_angstrom": [10.5, 10.5, 29.0], "elements": "O O O O Si Si O Si Si Si Si O O Si O O O O Si O O O Si O O O Si Si O Si Si Si Si O O O O Si O O O Si O Si O O O O Si O O O O O O Si Si O Si O O O O O Si O O O O Si O O Hf O O O O O O O O O O O O O O Hf O Hf O Hf O O Hf O O O O O Hf Hf O Hf O O O O O Hf O Hf Hf Hf O Hf O Hf O Hf O O O O O O Hf Hf Hf O Hf O O O Hf Hf Hf O O O O Hf Hf O Zr O O O O O O Zr O Zr Zr O Zr O O Sr O O Zr O Sr O", "tags": "1110011010111111010010010010010001010111011110111000001101001110101001011121111211222112221122121211212122222221122212121212111222121121211211121111111111111111111111", "positions_angstrom": [[0.51, 5.241, 12.835], [2.973, 5.181, 16.643], [2.474, 0.096, 17.856], [1.158, 9.436, 7.217], [10.282, 9.322, 8.023], [7.768, 7.121, 11.777], [3.424, 1.201, 12.452], [3.871, 9.848, 6.531], [1.563, 4.048, 12.465], [7.702, 5.45, 6.483], [3.447, 0.409, 9.257], [4.731, 6.241, 11.472], [1.163, 6.362, 10.57], [8.85, 3.606, 16.363], [6.123, 3.37, 11.996], [9.012, 3.168, 12.441], [6.388, 6.367, 6.283], [7.829, 10.26, 13.857], [8.786, 3.986, 8.876], [4.925, 8.612, 6.361], [10.209, 4.641, 9.182], [4.45, 1.598, 8.853], [5.206, 7.167, 7.044], [8.097, 0.825, 11.355], [5.641, 7.363, 8.609], [8.546, 9.056, 5.443], [4.28, 5.612, 12.979], [4.771, 2.083, 7.339], [7.656, 3.997, 5.748], [1.158, 4.936, 9.79], [1.164, 9.407, 5.605], [3.706, 4.853, 7.939], [9.131, 0.048, 5.846], [4.843, 4.987, 9.149], [3.899, 6.18, 7.004], [8.053, 3.312, 10.119], [9.299, 10.493, 7.476], [8.806, 2.273, 11.125], [5.782, 0.28, 12.256], [7.386, 6.379, 13.174], [9.624, 7.906, 7.563], [7.382, 10.291, 12.326], [3.07, 4.549, 12.738], [4.24, 10.318, 11.998], [1.96, 0.205, 14.423], [0.422, 7.996, 5.197], [1.979, 0.976, 9.57], [7.04, 6.393, 10.514], [5.516, 6.262, 9.938], [3.931, 3.467, 7.108], [6.352, 2.299, 7.207], [4.395, 0.877, 6.296], [0.125, 0.099, 5.14], [2.744, 9.601, 5.346], [-0.019, 0.288, 17.974], [0.634, 0.519, 10.349], [9.46, 7.758, 5.927], [3.802, 9.102, 12.872], [7.792, 2.586, 6.554], [8.871, 6.288, 5.707], [9.351, 6.974, 11.564], [3.838, 2.62, 14.966], [7.323, 8.716, 11.838], [8.246, 1.367, 5.564], [1.844, 1.1, 13.08], [8.867, 2.793, 7.765], [10.142, 1.782, 10.333], [2.251, 5.004, 8.638], [7.91, 5.144, 8.088], [0.378, 6.649, 11.969], [3.472, 9.816, 8.119], [0.048, 9.674, 9.608], [4.658, 4.089, 16.241], [2.4, 7.385, 18.117], [0.848, 9.143, 23.709], [4.912, 2.078, 19.85], [-0.182, 7.505, 17.713], [5.053, 9.255, 19.907], [1.674, 3.982, 18.58], [6.091, 5.645, 23.712], [2.453, 9.139, 19.997], [7.62, 0.595, 18.053], [1.163, 7.393, 21.892], [8.906, 9.148, 23.66], [8.902, 5.652, 23.667], [-0.266, 9.086, 19.829], [7.74, 2.234, 20.064], [4.943, 0.395, 23.281], [3.693, 3.902, 21.699], [7.535, 5.648, 22.19], [3.758, 9.027, 15.699], [3.79, 7.571, 19.616], [3.693, 0.395, 21.694], [6.419, 3.897, 21.896], [3.77, 7.083, 16.415], [6.418, 0.396, 21.896], [3.152, 5.662, 20.013], [3.649, 5.655, 23.657], [7.87, 5.617, 20.127], [6.96, 2.37, 14.138], [4.947, 3.897, 23.284], [3.864, 0.339, 19.538], [6.417, 7.397, 21.899], [3.553, 3.75, 19.451], [1.166, 0.395, 21.892], [8.945, 0.397, 21.706], [8.905, 2.146, 23.661], [6.092, 9.147, 23.712], [1.164, 3.899, 21.887], [2.281, 9.144, 22.176], [3.65, 9.148, 23.649], [9.074, 0.448, 19.51], [1.034, 9.05, 18.355], [-0.3, 0.395, 23.287], [8.944, 3.899, 21.707], [4.943, 7.396, 23.285], [2.387, 1.922, 19.981], [-0.299, 3.896, 23.288], [8.073, 3.71, 17.852], [-0.302, 7.394, 23.29], [7.636, 7.492, 18.19], [0.847, 5.642, 23.71], [7.751, 9.28, 19.993], [0.848, 2.149, 23.703], [6.971, 9.288, 16.248], [6.03, 2.407, 16.505], [6.367, 2.317, 18.493], [2.284, 5.646, 22.179], [7.533, 9.147, 22.188], [3.65, 2.147, 23.648], [9.083, 4.036, 19.644], [6.092, 2.146, 23.708], [4.938, 7.718, 17.975], [8.1, 4.509, 15.238], [7.535, 2.146, 22.187], [9.043, 7.322, 19.523], [2.282, 2.148, 22.174], [5.162, 4.107, 18.293], [-0.298, 2.286, 19.478], [8.946, 7.394, 21.706], [-0.19, 5.609, 19.32], [7.462, 4.147, 13.266], [6.487, 9.153, 18.293], [3.692, 7.395, 21.696], [1.067, 5.689, 17.541], [5.321, 0.514, 14.802], [1.035, 0.271, 11.926], [1.694, 7.338, 15.656], [5.439, 5.99, 16.075], [8.947, 2.048, 15.988], [4.03, 10.044, 10.467], [5.132, 2.356, 13.382], [5.262, 4.614, 13.907], [7.291, 0.828, 15.63], [1.316, 1.958, 18.234], [3.272, 2.434, 17.416], [2.258, 8.506, 14.194], [5.097, 0.359, 17.836], [1.343, 2.628, 13.232], [5.759, 8.578, 14.232], [1.5, 3.776, 10.869], [0.997, 7.86, 12.794], [3.871, 0.794, 16.168], [3.811, 6.817, 13.989], [7.942, 6.802, 16.016], [-0.238, 4.405, 16.65]]}, "run_times": ["melt and quench of 2 cells with the learned potential PET-MAD, 64 runs (166 atoms): 2,000 to 5,212 s each on 4 vCPUs (AMD EPYC, Intel Xeon).", "r²SCAN relaxation, 128 runs (166 atoms): 101 to 847 s each on 16 vCPUs (AMD EPYC, Intel Xeon).", "HSE06 single point, 4 runs (166 atoms): 490 to 643 s each on 16 vCPUs (AMD EPYC)."]}